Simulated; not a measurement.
{"formula": "ScAl3C3", "space_group": "P6_3/mmc", "property": "self-trapping of a carrier as a small polaron", "of": {"carrier": "electron"}, "method": {"name": "r²SCAN supercell at one k-point, searched from several distortions in PBEsol, with the carrier's self-interaction avoided by taking its energy from an orbital of the distorted, neutral cell and its forces from a run with a twentieth of it", "program": "VASP 6.6.1, with our DFT code for the permittivities", "known_error": "In 34 cases in oxides and halides, of which only three were free holes, it agreed with measurement on whether a carrier traps itself."}, "notes": ["A starting distortion around a single atom was calculated for Sc, and for no other element.", "Only a few of the crystal's bonds and sites were distorted, so a trap elsewhere isn't ruled out.", "The remaining notes are on the crystal's structure and ground state.", "In an intermetallic compound, boride, carbide or silicide of a transition metal, the gap in r²SCAN can be too wide as well as too narrow."], "values": {"trapping_energy_eV": 0.0}, "structure": {"cell": {"a": 3.346, "c": 16.722}, "sites": [["Sc", "2a", 0, 0, 0], ["Al", "2c", "1/3", "2/3", 0.25], ["Al", "4f", "1/3", "2/3", 0.6295], ["C", "2d", "1/3", "2/3", 0.75], ["C", "4f", "1/3", "2/3", 0.0869]], "relaxed_in": "r²SCAN", "starting_structure": "a measured one from the Crystallography Open Database"}, "ground_state": {"method": "r²SCAN", "program": "our DFT code", "energy_above_hull_meV_per_atom": 0, "magnetic_order": "none"}, "notes_on_the_results": {"notes": ["The supercell has 126 atoms, and its images lie 10.0 Å apart. In that cell, at one mean-value k-point, away from Γ, VASP relaxed two starting distortions with PBEsol, in which none bound the electron, and then the likeliest of them with r²SCAN. In r²SCAN, at that k-point, the undistorted cell's lowest empty orbital is 79% on Sc, 14% on C and 7% on Al, counting only what lies within spheres about the atoms, which would miss much of it if it is s-like.", "No self-trapped electron was found. From the likeliest starting structure it spread too far to count as localised in both functionals, even when the forces that it exerts on the atoms were artificially increased. So the trapping energy is given as 0. A large polaron, wider than the cell, isn't ruled out."]}, "run_times": {"this_property": ["Our DFT code, r²SCAN single point (14 atoms, 98 k-points): 6 s on 4 vCPUs (AMD EPYC).", "Our DFT code, r²SCAN DFPT Γ-point phonons, permittivity and Born charges with their ground state (14 atoms, 128 k-points, 363-point k-mesh for the density and further k-points of its own for the field's response): 25 s on 16 vCPUs (AMD EPYC).", "Our DFT code, r²SCAN DFPT Γ-point phonons with their ground state (14 atoms, 507 k-points): 32 s on 16 vCPUs (AMD EPYC)."]}}